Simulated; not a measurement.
{"formula": "In2AlAs3", "space_group": "I-4m2", "property": "point defect", "of": {"defect": "Sn on In's site"}, "method": {"name": "HSE06 supercell at one k-point, with the atoms held where r²SCAN+rVV10 left them after a search in PBEsol, and corrected for its size", "program": "VASP 6.6.1, with our DFT code for the band gap and the permittivities, and pydefect 0.10.1 for the correction"}, "notes": ["Charges from +1 to −3 were calculated, in a supercell of 54 atoms whose images lie 12.6 Å apart. There, at one mean-value k-point, away from Γ, VASP relaxed 21 defect structures with PBEsol, and then, with r²SCAN+rVV10, the best at each charge that the defect held. A relaxation stops, often at its first step in the second functional, once it is predicted to gain under 4 meV more in the first or 8 meV in the second, and that gain is counted. One that runs out of steps may have up to 50 meV left. The size correction (after Kumagai and Oba) uses a static permittivity of 12.9 to 13.2 by axis.", "Only the nearest neighbours are listed, so longer bonds may be left out.", "A shallow level's depth isn't the hybrid's own, since the model takes its mass and permittivity from the study in r²SCAN."], "caution": "The crystal's structure or ground state is in some doubt; see the notes after the results.", "values": {"host_band_gap_eV": 1.12, "stable_charges": [1, 0], "transition_levels": [{"charges": "+1/0", "above_valence_band_eV": 1.12, "below_conduction_band_eV": 0.0, "kind": "shallow donor"}]}, "structure": {"cell": {"a": 4.196, "c": 17.837}, "sites": [["In", "4e", 0, 0, 0.3374], ["Al", "2a", 0, 0, 0], ["As", "2c", 0, 0.5, 0.25], ["As", "4f", 0, 0.5, 0.5742]], "relaxed_in": "r²SCAN+rVV10", "starting_structure": "a calculated one, made by putting other elements into a structure from the Materials Project or the Crystallography Open Database and relaxing it with the learned potential PET-OMat"}, "ground_state": {"method": "r²SCAN+rVV10", "program": "our DFT code", "energy_above_hull_meV_per_atom": 13, "magnetic_order": "none"}, "notes_on_the_results": {"notes": ["VASP then ran HSE06 on two of the defect's structures and on the perfect cell, with the atoms held. Those are the states that were stable in r²SCAN or might become so, and the hybrid hasn't tested any other charge. The valence-band top is the perfect cell's highest level, moved by r²SCAN's step from its k-point to the true top, and the gap of 1.1 eV is HSE06's by our DFT code.", "As the Fermi level rises through the gap, the defect's charge goes from +1 to 0. (+1/0) is shallow: no deeper state of its electron was found, and a hydrogen-like model with a calculated band mass of 0.082 free-electron masses binds it by under 0.01 eV. No negative state was found to be stable in the gap.", "Counting from the valence-band top, the study from r²SCAN+rVV10's energies, in the same gap, has (+1/0) shallow, under 0.01 eV from the conduction-band bottom by a hydrogen-like model.", "At a charge of +1, it has 4 As at 2.63 Å, where In had 4 As at 2.62 Å.", "The remaining notes are on the crystal's structure and ground state.", "At its size, the gap in r²SCAN+rVV10 is typically 20 to 40% too narrow, by our tests, and can be under half the real one."], "on_the_method": {"known_error": "Twenty donors' levels were 0.13 eV from measured ones on average, but the eight deeper than 0.1 eV were 0.3 off and the worst 1.2."}}, "run_times": {"this_property": ["Our DFT code, r²SCAN single point, 2 runs (6 atoms): 9 s (243 k-points) and 10 s (64 k-points) on 4 vCPUs (AMD EPYC).", "Our DFT code, r²SCAN single point with band energies, 2 runs (6 atoms, 144 k-points): 7 s (bands at 3 k-points) and 16 s (bands at 87 k-points) on 4 vCPUs (AMD EPYC).", "Our DFT code, HSE06 single point (6 atoms, 147 k-points): 22 s on 16 vCPUs (AMD EPYC 9R45).", "Our DFT code, r²SCAN single point with band energies (6 atoms, 147 k-points, bands at 4 k-points): 6 s on 4 vCPUs (AMD EPYC 9R45).", "Our DFT code, r²SCAN DFPT Γ-point phonons, permittivity and Born charges with their ground state (6 atoms, 144 k-points, 576-point k-mesh for the density and further k-points of its own for the field's response): 3.1 min on 4 vCPUs (Intel Xeon 6975P-C).", "pydefect, finite-size charge corrections, 29 runs: 1 to 3 s each on 4 vCPUs, summing to 79 s.", "Its runs, timed or not, include those on the perfect crystal, and the semilocal search for the defect's structures."]}}